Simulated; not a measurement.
{"formula": "C11H21AuCl4N2", "space_group": "Cmc2_1", "property": "Bader charges", "method": {"name": "r²SCAN+rVV10, with Bader's analysis of the density", "program": "our DFT code", "known_error": "In our tests on over 100 crystals, our DFT code's and VASP's mean charges of an element differed by 0.01 e in the median, and by about 0.3 e at most, in perchlorates, where our DFT code's match a calculation with all the electrons."}, "notes": ["Sites are numbered by element in the order of the structure's list, and are given only where an element's atoms differ by 0.05 e or more.", "A Bader charge is not an oxidation state: in a salt it's usually smaller, and in an alloy it also counts how the atoms share the space.", "Our own script averages the atoms' charges, and gives any maximum of the density on a bond between two like atoms of a non-metal or metalloid to those atoms.", "The values leave out spin–orbit coupling."], "caution": "The crystal's structure or ground state is in some doubt; see the notes after the results.", "structure": {"cell": {"a": 9.762, "b": 14.591, "c": 11.505}, "sites": [["N", "4a", 0, 0.1459, -0.0005], ["N", "4a", 0, 0.2781, 0.0858], ["H", "4a", 0, 0.0653, 0.7236], ["H", "4a", 0, 0.0619, 0.1526], ["H", "4a", 0, 0.229, 0.2624], ["H", "4a", 0, 0.2705, 0.8995], ["H", "4a", 0, 0.5035, 0.0127], ["H", "8b", 0.0913, 0.1603, 0.778], ["H", "8b", 0.0909, 0.4147, 0.9421], ["H", "8b", 0.1298, 0.3643, 0.2614], ["H", "8b", 0.13, 0.0192, 0.5102], ["H", "8b", 0.1341, 0.038, 0.3593], ["H", "8b", 0.1328, 0.4742, 0.1957], ["H", "8b", 0.2206, 0.0582, 0.9194], ["H", "8b", 0.22, 0.3807, 0.1294], ["Au", "4a", 0, 0.2942, 0.5811], ["C", "4a", 0, 0.0726, 0.9092], ["C", "4a", 0, 0.1182, 0.7905], ["C", "4a", 0, 0.1299, 0.1171], ["C", "4a", 0, 0.2125, 0.1712], ["C", "4a", 0, 0.2365, 0.9824], ["C", "4a", 0, 0.3789, 0.1089], ["C", "4a", 0, 0.4302, 0.9938], ["C", "8b", 0.1291, 0.4007, 0.1785], ["C", "8b", 0.1294, 0.0152, 0.9259], ["Cl", "8b", 0.1664, 0.3398, 0.7099], ["Cl", "8b", 0.1665, 0.2467, 0.453]], "relaxed_in": "r²SCAN+rVV10", "starting_structure": "a measured one from the Crystallography Open Database"}, "values": {"mean_charges_e": {"N": -1.31, "H": 0.05, "Au": 0.81, "C": 0.23, "Cl": -0.42}, "charges_of_unlike_sites_e": {"H1": 0.0, "H2": 0.1, "H3": 0.17, "H4": 0.19, "H5": 0.02, "H6": 0.04, "H7": 0.03, "H8": 0.03, "H9": 0.01, "H10": 0.03, "H11": 0.05, "H12": 0.04, "H13": 0.02, "C1": 0.37, "C2": -0.03, "C3": 0.43, "C4": 0.44, "C5": 1.09, "C6": 0.36, "C7": -0.03, "C8": -0.04, "C9": -0.02}, "mean_basin_volumes_Å3": {"N": 10.5, "H": 6.7, "Au": 22.1, "C": 8.9, "Cl": 30.5}}, "ground_state": {"method": "r²SCAN+rVV10", "program": "our DFT code", "energy_above_hull_meV_per_atom": 132, "magnetic_order": "none"}, "notes_on_the_results": {"notes": ["The remaining notes are on the crystal's structure and ground state.", "In our tests on crystals of molecules, so narrow a gap in r²SCAN+rVV10 was typically 25 to 40% narrower than HSE06's."]}, "run_times": {"this_property": ["Our DFT code, r²SCAN+rVV10 single point with Bader charges (78 atoms, 48 k-points): 60 s on 16 vCPUs (Intel Xeon)."]}}